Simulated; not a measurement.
{"formula": "HfZrO4", "space_group": "P2_1", "property": "a dopant's or impurity's charge states, levels and formation energy", "of": {"defect": "Cr on Hf's site"}, "series": ["Guests on Hf's site in HfZrO4 (P2_1)", "Cr on Hf's site in different crystals"], "results": {"r²SCAN": {"method": {"name": "r²SCAN supercell at one k-point, searched from several starting structures in PBEsol, corrected for its size, and set against HSE06's band edges, with the energies of the states that are stable or nearly so from a larger supercell of 192 atoms", "program": "VASP 6.6.1 for the supercells and the alignment of the band edges, and our DFT code for the host's permittivities, gap in HSE06 and competing phases, with our own scripts for the search, the relaxations and the size correction", "known_error": "As it's run here, against 45 measured levels of 3d metals on a site (19 in Si or Ge), this method was 0.21 eV off on average, or 17% of the gap (101% at worst), and mostly too high, where guessing mid-gap is 24% off. Any that it didn't find in the gap (8) count as at its edge. That missed our pass mark, since it often mistook the change from one guest to another. As it's run here, 30 levels of 3d metals were 0.19 eV from measured ones on average, or 22% of their mean depth, and mostly too high. Any that it didn't find in the gap (1) count as at its edge. The tests of the method as it's run here weren't blind: the calculation, and our rules for which values count, were refined after results on those cases had been seen, though nothing was fitted to them. With earlier builds and no larger supercell, a blind test passed our mark on 28 levels of Ti to Cu, nearly all in tetrahedral semiconductors, whose depths were 0.18 eV from measured ones on average (21% of the mean depth), though both in gaps of over 3.5 eV were 0.8 eV too high. Formation energies were checked only for 8 interstitial 3d metals in Si, and were 0.43 eV (16%) from measured ones on average, and mostly too low.", "formation_energies": "They are VASP's, all lowered by 0.22 eV, which is our DFT code's difference from it on single points at a charge of −1, each with its own elements. That is because VASP's PAW files here are lighter."}, "values": {"host_band_gap_in_HSE06_eV": 5.71, "stable_charges": [2, 1, 0, -1, -2], "transition_levels": [{"charges": "+2/+1", "above_valence_band_eV": 0.88, "below_conduction_band_eV": 4.83}, {"charges": "+1/0", "above_valence_band_eV": 1.47, "below_conduction_band_eV": 4.24}, {"charges": "0/-1", "above_valence_band_eV": 2.01, "below_conduction_band_eV": 3.69}, {"charges": "-1/-2", "above_valence_band_eV": 4.45, "below_conduction_band_eV": 1.26}], "formation_energy_with_fermi_level_at_valence_band_top_eV": {"+2": -0.99, "+1": -0.1, "0": 1.36, "-1": 3.38, "-2": 7.82, "-3": 13.77, "-4": 19.33}, "formation_energy_with_fermi_level_in_mid_gap_eV": 0.52, "growth_for_these_energies": {"favours_the_defect": "most", "chemical_potentials_from_elements_at_0_K_eV": {"Cr": -4.49, "Hf": -9.21}, "in_equilibrium_with": ["the phases into which the crystal would decompose, in its place", "O₂ gas at 1000 K and 1 bar", "solid Cr₂O₃ from the Materials Project", "solid HfO₂ from the Materials Project"]}, "unpaired_electrons": {"+2": 0, "+1": 1, "0": 2, "-1": 3, "-2": 4}, "capture_of_a_carrier": {"charge_before": 0, "captures": "electron", "zero_phonon_line_eV": 3.69, "relaxation_energy_eV": 1.2, "mean_phonon_energy_meV": 70, "huang_rhys_factor": 17.2, "classical_barrier_to_nonradiative_capture_eV": 1.3, "emission_peak_if_radiative_eV": 2.5, "emission_width_at_300_K_eV": 0.73}}, "bader_charges": {"method": "Bader's partition of r²SCAN's density in our DFT code, on VASP's structures and spins, in units of e. They are usually much smaller than formal charges.", "by_the_cell's_charge": {"+2": {"guest": 2.28, "atom_that_it_replaces": 2.74, "nearest_neighbours": [{"element": "O", "count": 5, "mean_charge": -1.07, "in_the_perfect_crystal": -1.36}]}, "+1": {"guest": 2.18, "atom_that_it_replaces": 2.74, "nearest_neighbours": [{"element": "O", "count": 4, "mean_charge": -1.13, "in_the_perfect_crystal": -1.36}]}, "0": {"guest": 2.07, "atom_that_it_replaces": 2.74, "nearest_neighbours": [{"element": "O", "count": 6, "mean_charge": -1.26, "in_the_perfect_crystal": -1.36}]}, "−1": {"guest": 1.88, "atom_that_it_replaces": 2.74, "nearest_neighbours": [{"element": "O", "count": 6, "mean_charge": -1.32, "in_the_perfect_crystal": -1.36}]}, "−2": {"guest": 1.52, "atom_that_it_replaces": 2.74, "nearest_neighbours": [{"element": "O", "count": 5, "mean_charge": -1.34, "in_the_perfect_crystal": -1.36}]}}}, "second_code": {"method": "Our DFT code repeated the stable states in r²SCAN as single points on VASP's structures and spins, with its own PAW files and its own energies of the elements. It then searched each for a lower electronic state, with the spin free and the atoms held. The structures, the band edges, any change in a larger supercell and any hydrogen-like estimate are taken from the first calculation, so those aren't checked.", "levels_above_valence_band": {"(+2/+1)": {"VASP_eV": 0.88, "dft_eV": 0.88, "difference_as_percent_of_the_gap": 0.0}, "(+1/0)": {"VASP_eV": 1.47, "dft_eV": 1.48, "difference_as_percent_of_the_gap": 0.3}, "(0/−1)": {"VASP_eV": 2.01, "dft_eV": 2.03, "difference_as_percent_of_the_gap": 0.3}, "(−1/−2)": {"VASP_eV": 4.45, "dft_eV": 4.48, "difference_as_percent_of_the_gap": 0.6}}, "formation_energy_from_the_elements_in_mid_gap": {"VASP_eV": 5.47, "dft_eV": 5.25, "difference_as_percent": -4.1}, "search_by_charge": {"+2": "It found no state more than 0.05 eV lower.", "+1": "It found no state more than 0.05 eV lower.", "0": "It found no state more than 0.05 eV lower.", "−1": "It found no state more than 0.05 eV lower.", "−2": "It found no state more than 0.05 eV lower."}}, "g0w0": {"method": "Our DFT code ran G₀W₀ from r²SCAN, without spin–orbit coupling, on the host's own cell, with a k-mesh of 3×3×3, and on the defect's closed shells, with the supercell's 96 sites and one k-point. A closed shell's quasiparticle gives the level with the atoms held, and our own code corrects that for the cell's size, taking its charge as a point. VASP's energy of the relaxation that follows is added where an electron leaves, and subtracted where one arrives. A level that takes several electrons at once is the mean of its steps. These levels weren't converged in the cell's size or checked against measurements, and a d or f level can depend strongly on the functional from which G₀W₀ starts.", "host's_gap_eV": 6.01, "levels": {"(+2/+1)": {"r²SCAN's_level_as_percent_of_HSE06's_gap": 15, "G₀W₀'s_level_above_its_valence_band_eV": 0.87, "as_percent_of_its_gap": 15, "steps": [{"from_charge": 2, "to_charge": 1, "G₀W₀'s_level_with_the_atoms_held_eV": 1.86, "r²SCAN's_relaxation_energy_eV": 0.9, "change_in_a_larger_supercell_eV": -0.09}]}}}}, "HSE06": {"method": {"name": "HSE06 supercell at one k-point, with the atoms relaxed from where r²SCAN left them after a search in PBEsol, and also from where the other hybrid did, and corrected for its size, with r²SCAN's changes of energy in a larger supercell of 192 atoms", "program": "Our DFT code, after the semilocal runs in VASP 6.6.1, with our own scripts for the search, the relaxations and the size correction", "known_error": "As it's run here, against 45 measured levels of 3d metals on a site (19 in Si or Ge), this method was 0.18 eV off on average, or 16% of the gap (101% at worst), where guessing mid-gap is 24% off. Any that it didn't find in the gap (7) count as at its edge. That missed our pass mark, since it often mistook the change from one guest to another. As it's run here, 30 levels of 3d metals were 0.18 eV from measured ones on average, or 21% of their mean depth. Any that it didn't find in the gap (5) count as at its edge. The tests of the method as it's run here weren't blind: the calculation, and our rules for which values count, were refined after results on those cases had been seen, though nothing was fitted to them."}, "values": {"host_band_gap_eV": 5.74, "stable_charges": [2, 1, 0, -1, -2], "further_charges_may_be_stable": true, "transition_levels": [{"charges": "+2/+1", "above_valence_band_eV": 0.32, "below_conduction_band_eV": 5.42}, {"charges": "+1/0", "above_valence_band_eV": 1.08, "below_conduction_band_eV": 4.65}, {"charges": "0/-1", "above_valence_band_eV": 1.66, "below_conduction_band_eV": 4.08}, {"charges": "-1/-2", "above_valence_band_eV": 4.23, "below_conduction_band_eV": 1.5}], "capture_of_a_carrier": {"charge_before": 0, "captures": "electron", "zero_phonon_line_eV": 4.08, "relaxation_energy_eV": 1.31, "mean_phonon_energy_meV": 75, "huang_rhys_factor": 17.4, "classical_barrier_to_nonradiative_capture_eV": 1.47, "emission_peak_if_radiative_eV": 2.77, "emission_width_at_300_K_eV": 0.78}}}, "DD-RSH-CAM": {"method": {"name": "DD-RSH-CAM supercell at one k-point, with the atoms relaxed from where r²SCAN left them after a search in PBEsol, and also from where the other hybrid did, and corrected for its size, with r²SCAN's changes of energy in a larger supercell of 192 atoms", "program": "Our DFT code, after the semilocal runs in VASP 6.6.1, with our own scripts for the search, the relaxations and the size correction", "known_error": "As it's run here, against 42 measured levels of 3d metals on a site (19 in Si or Ge), this method was 0.23 eV off on average, or 19% of the gap (89% at worst), where guessing mid-gap is 24% off. Any that it didn't find in the gap (7) count as at its edge. That missed our pass mark, since it often mistook the change from one guest to another. It gave no value for 3 more. As it's run here, 27 levels of 3d metals were 0.44 eV from measured ones on average, or 51% of their mean depth. We count that as a miss. Any that it didn't find in the gap (7) count as at its edge. It gave no value for 3 more, which may be the harder ones. The tests of the method as it's run here weren't blind: the calculation, and our rules for which values count, were refined after results on those cases had been seen, though nothing was fitted to them."}, "values": {"host_band_gap_eV": 6.72, "stable_charges": [1, 0, -1, -2, -3], "transition_levels": [{"charges": "+1/0", "above_valence_band_eV": 1.57, "below_conduction_band_eV": 5.15}, {"charges": "0/-1", "above_valence_band_eV": 1.63, "below_conduction_band_eV": 5.09}, {"charges": "-1/-2", "above_valence_band_eV": 4.74, "below_conduction_band_eV": 1.99}, {"charges": "-2/-3", "above_valence_band_eV": 6.33, "below_conduction_band_eV": 0.39}], "capture_of_a_carrier": {"charge_before": -2, "captures": "hole", "zero_phonon_line_eV": 4.74, "relaxation_energy_eV": 1.57, "mean_phonon_energy_meV": 60, "huang_rhys_factor": 26.1, "classical_barrier_to_nonradiative_capture_eV": 1.6, "emission_peak_if_radiative_eV": 3.17, "emission_width_at_300_K_eV": 0.8}}}}, "formation_energy_from_the_elements_in_mid_gap": {"about": "The guest comes from its element at 0 K, and any atom that it replaces returns to its own, so no compound limits their chemical potentials. The Fermi level is in the middle of HSE06's gap, and each method has its own lowest charge there. The elements have r²SCAN's structures and magnetic orders in each method, but for weak moments and moves worth under 0.05 eV, and any change that r²SCAN found in a larger supercell is added in each. Unless it's noted otherwise, the r²SCAN and rev-vdW-DF2 values are VASP's, shifted by our DFT code's difference from it on single points in r²SCAN. The HSE06 value comes from the same code and supercells as its levels, with no dispersion forces. The rev-vdW-DF2 value comes from single points in VASP on r²SCAN's structures and spins, at each charge within 0.5 eV of the lowest in r²SCAN. HSE06's and rev-vdW-DF2's formation energies haven't been checked against measurements. HSE06's value rests on elemental Cr and Hf, and a hybrid is poorly suited to a magnetic metal. The shift of VASP's values is 0.22 eV downwards.", "r²SCAN": {"program": "VASP, shifted towards our DFT code", "charge": -1, "energy_eV": 5.25}, "HSE06": {"program": "our DFT code", "charge": -1, "energy_eV": 5.04, "by_charge_with_fermi_level_at_valence_band_top_eV": {"+2": 4.85, "+1": 5.17, "0": 6.25, "−1": 7.91, "−2": 12.14}}, "rev-vdW-DF2": {"program": "VASP, shifted towards our DFT code", "charge": -1, "energy_eV": 5.54}, "agreement": {"on_the_sign": "they agree", "spread_eV": 0.5, "spread_as_percent_of_the_mean_size": 9}}, "explaining_quantities": {"about": "These are for the first supercell, and the charges that came out stable, except those whose energy is only an estimate. Each functional relaxes from the last one's structure, and stops once it's predicted to gain under 8 meV more (16 in r²SCAN, after its first step), so distances may be a few hundredths of an Å off its own minimum, or still the last one's. One k-point can split bonds that should be equal, by as much as 6% for a soft centre in a narrow gap, and so a splitting of that size doesn't show a real distortion. A guest's move off its site may be false too. Orbitals are Kohn–Sham ones at the supercell's one k-point, which misses the band edges, and count from that functional's own valence-band top with no correction for the cell's charge, so they aren't transition levels. The nearest atoms needn't all be bonded.", "host_band_edges_on_r²SCAN's_structure_with_the_mean_potentials_aligned": {"r²SCAN": {"valence_band_top_eV": 0.0, "conduction_band_bottom_eV": 4.57}, "HSE06": {"valence_band_top_eV": -0.73, "conduction_band_bottom_eV": 4.98}}, "host_static_permittivity_in_r²SCAN_principal_values": [20.5, 24.6, 25.8], "r²SCAN": {"moments_and_shares": "within VASP's atomic spheres", "nearest_atoms_of_the_replaced_atom_Å": {"O": [2.03, 2.11, 2.13, 2.13, 2.14, 2.23, 2.25]}, "by_charge": {"+2": {"nearest_atoms_Å": {"O": [1.64, 1.8, 1.8, 1.84, 1.96, 2.17, 2.94]}, "guest_off_its_site_Å": 0.25, "largest_move_of_a_host_atom_Å": 0.53, "the_cell's_moment_μB": 0, "highest_filled_orbital": {"eV": -0.05, "percent_on_the_guest": 0}, "lowest_empty_orbital": {"eV": 0.99, "percent_on_the_guest": 70}}, "+1": {"no_atom_moved_in_this_functional": true, "nearest_atoms_Å": {"O": [1.65, 1.85, 1.88, 1.97, 2.1, 2.12, 2.92]}, "guest_off_its_site_Å": 0.31, "largest_move_of_a_host_atom_Å": 0.49, "the_cell's_moment_μB": 1, "moment_on_the_guest_μB": 1.13, "highest_filled_orbital": {"eV": 0.06, "percent_on_the_guest": 44}, "lowest_empty_orbital": {"eV": 1.17, "percent_on_the_guest": 67}}, "0": {"no_atom_moved_in_this_functional": true, "nearest_atoms_Å": {"O": [1.8, 1.89, 1.95, 2.01, 2.12, 2.14, 2.81]}, "guest_off_its_site_Å": 0.26, "largest_move_of_a_host_atom_Å": 0.31, "the_cell's_moment_μB": 2, "moment_on_the_guest_μB": 1.93, "highest_filled_orbital": {"eV": 0.49, "percent_on_the_guest": 61}, "lowest_empty_orbital": {"eV": 1.65, "percent_on_the_guest": 70}}, "-1": {"nearest_atoms_Å": {"O": [1.96, 1.98, 2.03, 2.05, 2.1, 2.21, 2.8]}, "guest_off_its_site_Å": 0.29, "largest_move_of_a_host_atom_Å": 0.27, "the_cell's_moment_μB": 3, "moment_on_the_guest_μB": 2.66, "highest_filled_orbital": {"eV": 1.03, "percent_on_the_guest": 73}, "lowest_empty_orbital": {"eV": 3.87, "percent_on_the_guest": 72}}, "-2": {"nearest_atoms_Å": {"O": [2.02, 2.05, 2.13, 2.17, 2.26, 2.53, 2.66]}, "guest_off_its_site_Å": 0.21, "largest_move_of_a_host_atom_Å": 0.35, "the_cell's_moment_μB": 4, "moment_on_the_guest_μB": 3.34, "highest_filled_orbital": {"eV": 3.48, "percent_on_the_guest": 83}, "lowest_empty_orbital": {"eV": 4.56, "percent_on_the_guest": 18}}}}, "HSE06": {"moments_and_shares": "Hirshfeld's and Voronoi's, in our DFT code", "nearest_atoms_of_the_replaced_atom_Å": {"O": [2.04, 2.12, 2.14, 2.14, 2.14, 2.23, 2.26]}, "by_charge": {"+2": {"nearest_atoms_Å": {"O": [1.75, 1.77, 1.81, 1.97, 2.19, 2.95]}, "guest_off_its_site_Å": 0.25, "largest_move_of_a_host_atom_Å": 0.61, "the_cell's_moment_μB": 0, "highest_filled_orbital": {"eV": -0.06, "percent_on_the_guest": 0}, "lowest_empty_orbital": {"eV": 2.26, "percent_on_the_guest": 63}}, "+1": {"nearest_atoms_Å": {"O": [1.59, 1.83, 1.86, 1.94, 2.09, 2.11, 2.95]}, "guest_off_its_site_Å": 0.31, "largest_move_of_a_host_atom_Å": 0.58, "the_cell's_moment_μB": 1, "moment_on_the_guest_μB": 1.13, "highest_filled_orbital": {"eV": -0.06, "percent_on_the_guest": 0}, "lowest_empty_orbital": {"eV": 2.64, "percent_on_the_guest": 61}}, "0": {"nearest_atoms_Å": {"O": [1.78, 1.88, 1.95, 1.99, 2.11, 2.13, 2.83]}, "guest_off_its_site_Å": 0.26, "largest_move_of_a_host_atom_Å": 0.31, "the_cell's_moment_μB": 2, "moment_on_the_guest_μB": 1.99, "highest_filled_orbital": {"eV": -0.01, "percent_on_the_guest": 23}, "lowest_empty_orbital": {"eV": 3.01, "percent_on_the_guest": 66}}, "-1": {"nearest_atoms_Å": {"O": [1.95, 1.98, 2.03, 2.04, 2.1, 2.21, 2.81]}, "guest_off_its_site_Å": 0.29, "largest_move_of_a_host_atom_Å": 0.27, "the_cell's_moment_μB": 3, "moment_on_the_guest_μB": 2.8, "highest_filled_orbital": {"eV": 0.46, "percent_on_the_guest": 46}, "lowest_empty_orbital": {"eV": 5.25, "percent_on_the_guest": 60}}, "-2": {"nearest_atoms_Å": {"O": [2.03, 2.08, 2.14, 2.18, 2.27, 2.53, 2.67]}, "guest_off_its_site_Å": 0.2, "largest_move_of_a_host_atom_Å": 0.35, "the_cell's_moment_μB": 4, "moment_on_the_guest_μB": 3.62, "highest_filled_orbital": {"eV": 2.99, "percent_on_the_guest": 74}, "lowest_empty_orbital": {"eV": 5.79, "percent_on_the_guest": 2}}, "-3": {"is_settled": false, "nearest_atoms_Å": {"O": [2.04, 2.08, 2.14, 2.17, 2.3, 2.49, 2.67]}, "guest_off_its_site_Å": 0.2, "largest_move_of_a_host_atom_Å": 0.37, "the_cell's_moment_μB": 5, "moment_on_the_guest_μB": 3.63, "highest_filled_orbital": {"eV": 4.78, "percent_on_the_guest": 0}, "lowest_empty_orbital": {"eV": 5.77, "percent_on_the_guest": 0}}}}, "DD-RSH-CAM": {"moments_and_shares": "Hirshfeld's and Voronoi's, in our DFT code", "nearest_atoms_of_the_replaced_atom_Å": {"O": [2.04, 2.11, 2.12, 2.12, 2.15, 2.24, 2.3]}, "by_charge": {"+1": {"nearest_atoms_Å": {"O": [1.86, 1.86, 1.9, 1.95, 1.95, 2.05, 2.82]}, "guest_off_its_site_Å": 0.34, "largest_move_of_a_host_atom_Å": 0.38, "the_cell's_moment_μB": 1, "moment_on_the_guest_μB": 2.0, "highest_filled_orbital": {"eV": -0.08, "percent_on_the_guest": 0}, "lowest_empty_orbital": {"eV": 3.73, "percent_on_the_guest": 32}}, "0": {"nearest_atoms_Å": {"O": [1.78, 1.86, 1.94, 1.96, 2.09, 2.12, 2.88]}, "guest_off_its_site_Å": 0.26, "largest_move_of_a_host_atom_Å": 0.34, "the_cell's_moment_μB": 2, "moment_on_the_guest_μB": 2.05, "highest_filled_orbital": {"eV": -0.06, "percent_on_the_guest": 0}, "lowest_empty_orbital": {"eV": 4.24, "percent_on_the_guest": 67}}, "-1": {"nearest_atoms_Å": {"O": [1.94, 1.99, 2.04, 2.04, 2.09, 2.19, 2.85]}, "guest_off_its_site_Å": 0.28, "largest_move_of_a_host_atom_Å": 0.28, "the_cell's_moment_μB": 3, "moment_on_the_guest_μB": 2.83, "highest_filled_orbital": {"eV": 0.01, "percent_on_the_guest": 8}, "lowest_empty_orbital": {"eV": 6.63, "percent_on_the_guest": 29}}, "-2": {"nearest_atoms_Å": {"O": [2.05, 2.11, 2.15, 2.2, 2.27, 2.48, 2.68]}, "guest_off_its_site_Å": 0.17, "largest_move_of_a_host_atom_Å": 0.34, "the_cell's_moment_μB": 4, "moment_on_the_guest_μB": 3.68, "highest_filled_orbital": {"eV": 2.38, "percent_on_the_guest": 70}, "lowest_empty_orbital": {"eV": 6.79, "percent_on_the_guest": 0}}, "-3": {"nearest_atoms_Å": {"O": [2.05, 2.11, 2.15, 2.19, 2.28, 2.46, 2.68]}, "guest_off_its_site_Å": 0.17, "largest_move_of_a_host_atom_Å": 0.35, "the_cell's_moment_μB": 5, "moment_on_the_guest_μB": 3.68, "highest_filled_orbital": {"eV": 5.11, "percent_on_the_guest": 0}, "lowest_empty_orbital": {"eV": 6.75, "percent_on_the_guest": 0}}}}}, "structure": {"host": {"relaxed_in": "r²SCAN", "relaxed_by": "our DFT code", "cell": {"a": 5.051, "b": 5.078, "c": 5.266, "beta": 90.03}, "sites": [["Hf", "2a", 0.2324, 0, 0.032], ["Zr", "2a", 0.234, 0.501, 0.4687], ["O", "2a", 0.0368, 0.2497, 0.7328], ["O", "2a", 0.0386, 0.7501, 0.7708], ["O", "2a", 0.428, 0.1385, 0.3663], ["O", "2a", 0.4337, 0.6431, 0.1328]], "starting_structure": "an ordered model of a disordered alloy, made by putting other elements into a structure from the Materials Project or the Crystallography Open Database and relaxing it with the learned potential PET-OMat"}, "defect_in_r²SCAN": {"supercell_vectors_Å": [[-0.005, 0.0, 10.532], [10.099, 0.0, 5.265], [-0.002, 10.155, 5.266]], "the_16_nearest_atoms_from_the_guest_by_charge_Å": {"+2": [["O", 1.11, 0.77, -0.93], ["O", -1.0, -0.83, -1.24], ["O", 0.93, -1.5, 0.38], ["O", -1.23, 1.25, 0.57], ["O", 0.83, 0.72, 1.62], ["O", -1.4, -1.15, 1.19], ["O", -1.34, 1.62, -2.05], ["O", 1.64, -1.66, -2.21], ["Zr", -0.09, -2.4, 2.23], ["Hf", -2.41, -2.33, -0.44], ["Zr", -0.04, 2.67, 2.11], ["Zr", -2.49, 0.11, 2.48], ["O", 0.96, 3.41, 0.36], ["Zr", 2.63, 0.15, 2.48], ["Hf", 2.69, -2.41, -0.51], ["Hf", -2.42, 2.67, -0.59]], "+1": [["O", 1.09, 0.7, -1.02], ["O", 0.77, 0.66, 1.54], ["O", 0.88, -1.63, 0.3], ["O", -1.35, 1.29, 0.61], ["O", -1.07, -1.0, -1.5], ["O", -1.44, -1.15, 1.04], ["O", -1.35, 1.56, -2.06], ["Zr", -0.13, -2.43, 2.11], ["O", 1.61, -1.72, -2.32], ["Zr", -0.14, 2.65, 2.03], ["Hf", -2.43, -2.35, -0.56], ["Zr", -2.52, 0.1, 2.37], ["O", 0.9, 3.39, 0.3], ["Zr", 2.6, 0.09, 2.41], ["Hf", 2.6, -2.45, -0.58], ["Hf", -2.46, 2.63, -0.63]], "0": [["O", 1.3, 0.78, -0.96], ["O", 0.9, -1.63, 0.36], ["O", 0.86, 0.77, 1.57], ["O", -1.37, 1.29, 0.7], ["O", -1.06, -1.05, -1.5], ["O", -1.44, -1.16, 1.07], ["O", -1.32, 1.52, -1.96], ["Zr", -0.13, -2.43, 2.15], ["O", 1.6, -1.75, -2.26], ["Zr", -0.13, 2.62, 2.08], ["Hf", -2.43, -2.36, -0.51], ["Zr", -2.5, 0.09, 2.41], ["Zr", 2.57, 0.1, 2.45], ["O", 0.89, 3.43, 0.36], ["Hf", 2.59, -2.45, -0.51], ["Hf", -2.47, 2.61, -0.55]], "-1": [["O", 0.96, -1.67, 0.36], ["O", 0.88, 0.85, 1.56], ["O", 1.5, 0.89, -1.03], ["O", -1.4, -1.07, 1.05], ["O", -1.04, -1.0, -1.52], ["O", -1.46, 1.46, 0.8], ["O", -1.27, 1.6, -1.92], ["Zr", -0.08, -2.35, 2.13], ["O", 1.65, -1.68, -2.28], ["Hf", -2.4, -2.29, -0.52], ["Zr", -0.11, 2.71, 2.06], ["Zr", -2.44, 0.22, 2.39], ["Zr", 2.59, 0.19, 2.43], ["Hf", 2.63, -2.37, -0.53], ["O", 0.93, 3.51, 0.34], ["Hf", -2.43, 2.71, -0.54]], "-2": [["O", 1.55, 0.86, -0.96], ["O", 0.84, 0.85, 1.67], ["O", -1.09, -1.08, -1.48], ["O", -1.47, -1.11, 1.15], ["O", 0.92, -2.01, 0.5], ["O", -1.7, 1.52, 1.11], ["O", -1.28, 1.53, -1.75], ["O", 1.61, -1.74, -2.16], ["Zr", -0.13, -2.4, 2.21], ["Hf", -2.42, -2.33, -0.4], ["Zr", -0.16, 2.66, 2.18], ["Zr", -2.47, 0.17, 2.53], ["Zr", 2.53, 0.15, 2.54], ["Hf", 2.59, -2.45, -0.42], ["O", 0.89, 3.46, 0.46], ["Hf", -2.46, 2.66, -0.4]]}}}, "notes": {"on all the methods": ["Charges from +2 to −4 were calculated, in a supercell of 96 atoms whose images lie 10.5 Å apart. There, at one mean-value k-point, away from Γ, VASP relaxed 150 defect structures with PBEsol, and then, with r²SCAN, the best at each charge that the defect held. A relaxation stops, often at its first step in the second functional, once it is predicted to gain under 4 meV more in the first or 8 meV in the second (16 after its first step), and that gain is counted. One that runs out of steps may have up to 50 meV left. The size correction (after Kumagai and Oba) uses a static permittivity of 20 to 26 by axis. Of the structures in PBEsol, 44 began from random distortions, at charges of +2, +1, 0, −1, −2, −3 and −4, and ten of these came to no usable end. Where PBEsol left other forms near the best there, the lowest few were relaxed in r²SCAN too. Next, ten in PBEsol began from the best structure of a nearby charge. Last, at +1, 16 in PBEsol began with two of the host's O atoms joined. That stage found no clearly lower state that is counted. Since the first supercell's size can decide between close structures, one more of them, at a charge of −1, was relaxed in r²SCAN in a larger one too. No clearly lower state came of that.", "Only the nearest neighbours are listed, so longer bonds may be left out.", "Every value leaves out spin–orbit coupling, which in r²SCAN narrows the host's gap by 0.03 eV (1%).", "The host was relaxed with its symmetry kept. On a coarser k-mesh that both codes took, VASP's gap with the supercell's PAW files differs from our DFT code's in HSE06 by −0.027 eV (−0.5%), and in DD-RSH-CAM by −0.045 eV (−0.7%). The conduction-band bottom is set by our DFT code's gap, so depths below it from VASP's cells would change by as much against VASP's own.", "DD-RSH-CAM's share of exact exchange comes from the electronic permittivity in r²SCAN, and wasn't made self-consistent. Fitted to the screening in the random-phase approximation on r²SCAN's bands, its inverse range is 1.51 Å⁻¹.", "The search can still miss a lower structure. In 91 settled defects of a random sample, twelve further random starting structures at each charge that they held lowered the least energy at some Fermi level by over 0.1 eV in 11, in r²SCAN's first supercell. The median of those falls was 0.4 eV (17% of the gap), and the largest 1.9 eV. Counting unstable charges too, 27 of 424 states fell by over 0.1 eV. This record's values include no such further random structures.", "To scale any error here, 0.1 eV is 1.8% of this crystal's gap in HSE06. The tests and other runs of ours that the methods' notes cite mostly used earlier builds of the programs."], "on r²SCAN": ["Aligned by the mean electrostatic potential, HSE06's valence-band top lies 0.73 eV below r²SCAN's, and its conduction-band bottom 0.41 eV above r²SCAN's, whose gap is 4.57 eV with the supercell's settings. Unless it is said below, a deep level stays put while those edges move, so its depth changes by that edge's shift.", "With r²SCAN, VASP also relaxed the states that are stable or nearly so in a larger supercell, of 192 atoms whose images lie 14.3 Å apart, and corrected them likewise. That changed their energies by +0.12 eV at +2, +0.03 eV at +1, +0.01 eV at 0, +0.02 eV at −1, +0.02 eV at −2 and +0.03 eV at −3. One more state was run in that cell, but at a charge of −4, a carrier that was held in the first cell didn't stay localised there by our test, which can be too strict, so its energy is less sure. The results include those changes, while the structures and the relaxation that follows a capture are the first cell's. Any other charge takes the change of the nearest one that was repeated. Counting from the valence-band top, the first cell alone gave (+2/+1) at 0.97 eV; (+1/0) at 1.49 eV; (0/−1) at 2.00 eV; (−1/−2) at 4.44 eV.", "At a charge of +2, it has 6 O at 1.64 to 2.17 Å, where Hf had 7 O at 2.03 to 2.25 Å (of which 1 O is now 2.94 Å away), and lies 0.3 Å off the site. At a charge of +1, with one unpaired electron and 79% of the atoms' spin on one Cr, it has 6 O at 1.65 to 2.12 Å, where Hf had 7 O at 2.03 to 2.25 Å (of which 1 O is now 2.92 Å away), and lies 0.3 Å off the site. At a charge of 0, with two unpaired electrons and 91% of the atoms' spin on one Cr, it has 6 O at 1.80 to 2.14 Å, where Hf had 7 O at 2.03 to 2.25 Å (of which 1 O is now 2.81 Å away), and lies 0.3 Å off the site. At a charge of −1, with three unpaired electrons and 97% of the atoms' spin on one Cr, it has 6 O at 1.96 to 2.21 Å, where Hf had 7 O at 2.03 to 2.25 Å (of which 1 O is now 2.80 Å away), and lies 0.3 Å off the site. At a charge of −2, with four unpaired electrons and 94% of the atoms' spin on one Cr, it has 5 O at 2.02 to 2.26 Å, where Hf had 7 O at 2.03 to 2.25 Å (of which 2 O are now 2.53 to 2.66 Å away).", "These energies put the crystal 19 meV per atom above its competing phases of other formulas, which is within the functional's error, so it is taken as level with them, which narrows the chemical potentials' range or fixes them.", "At a charge of 0 the defect can capture an electron from the conduction-band bottom, which frees 3.69 eV. The atoms then move, by 2.3 amu^½ Å in mass-weighted distance, and give 1.20 eV to phonons, so the emission peaks at 2.50 eV. Of that relaxation, 0.32 eV is the correction for the cell's size, mostly for the ions' polarisation beyond it. The motion and its forces are only those within the cell. By the forces that set off that motion, the phonons' mean energy is 70 meV, and so the Huang–Rhys factor is 17. That makes the band 0.68 eV wide at half its height in the cold, and 0.73 eV at 300 K. The two states' parabolas cross 1.3 eV up, which is the classical barrier to capture without light. Any error in HSE06's gap passes into these energies. Stiff modes rule the phonons' mean energy, so the Huang–Rhys factor is a lower bound. This isn't the light of a transition within Cr's own d or f shells, which wasn't calculated. The electron is taken from its band's edge, though by this method it first traps itself in this crystal, by 0.38 eV, which would lower the zero-phonon line by as much. In our tests of an earlier version of this method in GaN, emission peaks were 0.15 to 0.9 eV too low, or 4 to 26% of its gap.", "At a charge of 0 and −4 at least one starting structure didn't settle, or moved atoms too far out for this cell, and is left out. Where Cr has a partly filled d or f shell, its levels are less sure, since r²SCAN misplaces such a shell.", "O₂ is taken as no richer than at 1000 K and 1 bar, and all else is at 0 K. With the Fermi level less than 0.49 eV above the valence-band top, or less than 2.33 eV below the conduction-band bottom, its energy is below zero, so it would form until it had pushed the Fermi level back.", "At a charge of −3, where it isn't stable, the last carriers may be the band's own, which only so small a cell holds near the defect. HSE06 often makes so wide a gap too narrow, by a few tenths of an eV or, in the widest, by over 2 eV, so levels may lie further from one edge or both than is given, and one just inside the true gap may be missed. The edges' error also passes into the formation energies of charged states, and of those with a shallow or localised carrier.", "The chemical potentials rest on energies at 0 K in r²SCAN, by our DFT code, of the elements, the host and any competing phases, each relaxed within its symmetry and searched for lower magnetic states in small cells. Those phases were picked from lists of known and predicted crystals by earlier calculations and learned potentials' estimates, so one may have been missed. Unmeasured cells that seem to be only the host with a little of the guest weren't counted."], "on HSE06": ["Our DFT code then relaxed the perfect cell and nine of the defect's structures in HSE06, on the same lattice. The perfect cell's atoms moved by up to 0.02 Å, which gained 0.13 eV, and the defect's structures were given the same moves beforehand. The valence-band top and the gap of 5.74 eV are HSE06's by our DFT code for the crystal's own cell, whose atoms were relaxed likewise, but on a k-mesh and with its symmetry kept. That widened the gap by 0.03 eV.", "A charge of −3 isn't counted, since its last carriers may belong to the host, and stay near the defect only in so small a cell. But it may be a real state of the defect.", "At each structure's end our DFT code searched for a lower electronic state, with the net spin free. The atoms were held in that search, so it can miss a state that is lower only once they have moved. For the states that count it found none more than 0.03 eV lower.", "At a charge of +1 the defect was also relaxed from the structure and spin that it has in DD-RSH-CAM, which gave no clearly lower state that it holds tightly. At a charge of −4 the defect was also relaxed from the structure and spin that it has in DD-RSH-CAM, which gave no clearly lower state that it holds tightly.", "With r²SCAN, VASP also relaxed the states that are stable or nearly so in a larger supercell, of 192 atoms whose images lie 14.3 Å apart, and corrected them likewise. That changed their energies by +0.12 eV at +2, +0.03 eV at +1, +0.01 eV at 0, +0.02 eV at −1, +0.02 eV at −2 and +0.03 eV at −3. One more state was run in that cell, but at a charge of −4, a carrier that was held in the first cell didn't stay localised there by our test, which can be too strict, so its energy is less sure. HSE06 wasn't run in that cell, and its energies at those charges are given the same changes. Any other charge takes the change of the nearest one that was repeated.", "As the Fermi level rises through the gap, the defect's charge seems to go from +2 to +1, then 0, then −1, then −2, then −3. (+2/+1) lies 0.32 eV above the valence-band top and 5.42 eV below the conduction-band bottom. (+1/0) lies 1.08 eV above the valence-band top and 4.65 eV below the conduction-band bottom. (0/−1) lies 1.66 eV above the valence-band top and 4.08 eV below the conduction-band bottom. (−1/−2) lies 4.23 eV above the valence-band top and 1.50 eV below the conduction-band bottom. (−2/−3) isn't settled, and came out 5.66 eV above the valence-band top and 0.08 eV below the conduction-band bottom.", "Counting from the valence-band top, the study from r²SCAN's energies, in HSE06's gap of 5.71 eV on r²SCAN's structure, has (+2/+1) at 0.88 eV; (+1/0) at 1.47 eV; (0/−1) at 2.01 eV; (−1/−2) at 4.45 eV.", "At a charge of +1, with one unpaired electron and 80% of the atoms' spin on one Cr, it has 6 O at 1.59 to 2.11 Å, where Hf had 7 O at 2.04 to 2.26 Å (of which 1 O is now 2.95 Å away), and lies 0.3 Å off the site. At a charge of 0, with two unpaired electrons and 93% of the atoms' spin on one Cr, it has 6 O at 1.78 to 2.13 Å, where Hf had 7 O at 2.04 to 2.26 Å (of which 1 O is now 2.83 Å away), and lies 0.3 Å off the site. At a charge of −1, with three unpaired electrons and 93% of the atoms' spin on one Cr, it has 6 O at 1.95 to 2.21 Å, where Hf had 7 O at 2.04 to 2.26 Å (of which 1 O is now 2.81 Å away), and lies 0.3 Å off the site. At a charge of −2, with four unpaired electrons and 91% of the atoms' spin on one Cr, it has 5 O at 2.03 to 2.27 Å, where Hf had 7 O at 2.04 to 2.26 Å (of which 2 O are now 2.53 to 2.67 Å away).", "The defect's own relaxation in HSE06 gained 0.15 eV at +2, 0.11 eV at +1, 0.03 eV at 0, 0.01 eV at −1, 0.01 eV at −2, 0.19 eV at −3 and 0.13 eV at −4.", "At a charge of 0 the defect can capture an electron from the conduction-band bottom, which frees 4.08 eV. The atoms then move, by 2.3 amu^½ Å in mass-weighted distance, and give 1.31 eV to phonons, so the emission peaks at 2.77 eV. Of that relaxation, 0.33 eV is the correction for the cell's size, mostly for the ions' polarisation beyond it. The motion and its forces are only those within the cell. By the forces that set off that motion, the phonons' mean energy is 75 meV, and so the Huang–Rhys factor is 17. That makes the band 0.74 eV wide at half its height in the cold, and 0.78 eV at 300 K. The two states' parabolas cross 1.5 eV up, which is the classical barrier to capture without light. Any error in HSE06's gap passes into these energies. Stiff modes rule the phonons' mean energy, so the Huang–Rhys factor is a lower bound. This isn't the light of a transition within Cr's own d or f shells, which wasn't calculated. This hybrid's light, as it's calculated here, wasn't checked against measurement.", "At a charge of 0 and −4 at least one starting structure didn't settle, or moved atoms too far out for this cell, and is left out. Where Cr has a partly filled d or f shell, its levels are less sure, since its starting structures and spins come from semilocal functionals, and a hybrid too can misplace such a shell. That near the conduction-band bottom, and at so high a charge, (−2/−3) may not lie in the gap at all, given the error of the correction for the cell's size.", "HSE06 often makes so wide a gap too narrow, by a few tenths of an eV or, in the widest, by over 2 eV, so levels may lie further from one edge or both than is given, and one just inside the true gap may be missed."], "on DD-RSH-CAM": ["Our DFT code then relaxed the perfect cell and eight of the defect's structures in DD-RSH-CAM, on the same lattice. The perfect cell's atoms moved by up to 0.06 Å, which gained 0.25 eV, and the defect's structures were given the same moves beforehand. The valence-band top and the gap of 6.72 eV are DD-RSH-CAM's by our DFT code for the crystal's own cell, whose atoms were relaxed likewise, but on a k-mesh and with its symmetry kept. That widened the gap by 0.06 eV. DD-RSH-CAM's share of exact exchange falls from 100% at short range to 20% at long range, which is the inverse of the crystal's electronic permittivity, and is half way between at 0.3 Å. Where a band edge is made of d levels whose shell isn't full, DD-RSH-CAM's gap can be far too wide: by 1 to 3 eV in the monoxides from MnO to NiO (Liu et al., 2020, J. Phys.: Condens. Matter 32, 015502). In our tests it is 0.7 eV too wide in TiO₂, whose shell is empty, and in LiCoO₂, whose cobalt has no moment, it is 6.5 eV where HSE06 gives 4.2.", "At each structure's end our DFT code searched for a lower electronic state, with the net spin free. The atoms were held in that search, so it can miss a state that is lower only once they have moved. For the states that count it found none more than 0.03 eV lower.", "At a charge of +1 the defect was also relaxed from the structure and spin that it has in HSE06, which gave no clearly lower state that it holds tightly.", "With r²SCAN, VASP also relaxed the states that are stable or nearly so in a larger supercell, of 192 atoms whose images lie 14.3 Å apart, and corrected them likewise. That changed their energies by +0.12 eV at +2, +0.03 eV at +1, +0.01 eV at 0, +0.02 eV at −1, +0.02 eV at −2 and +0.03 eV at −3. One more state was run in that cell, but at a charge of −4, a carrier that was held in the first cell didn't stay localised there by our test, which can be too strict, so its energy is less sure. DD-RSH-CAM wasn't run in that cell, and its energies at those charges are given the same changes. Any other charge takes the change of the nearest one that was repeated.", "As the Fermi level rises through the gap, the defect's charge goes from +1 to 0, then −1, then −2, then −3. (+1/0) lies 1.57 eV above the valence-band top and 5.15 eV below the conduction-band bottom. (0/−1) lies 1.63 eV above the valence-band top and 5.09 eV below the conduction-band bottom. (−1/−2) lies 4.74 eV above the valence-band top and 1.99 eV below the conduction-band bottom. (−2/−3) lies 6.33 eV above the valence-band top and 0.39 eV below the conduction-band bottom.", "Counting from the valence-band top, the study from r²SCAN's energies, in HSE06's gap of 5.7 eV, has (+2/+1) at 0.88 eV; (+1/0) at 1.47 eV; (0/−1) at 2.01 eV; (−1/−2) at 4.45 eV. That puts (+2/+1) 4.82 eV, (+1/0) 4.24 eV, (0/−1) 3.69 eV and (−1/−2) 1.26 eV below HSE06's conduction-band bottom.", "At a charge of +1, with one unpaired electron and 93% of the atoms' spin on one Cr and one O, it has 6 O at 1.86 to 2.05 Å, where Hf had 7 O at 2.04 to 2.30 Å (of which 1 O is now 2.82 Å away), and lies 0.3 Å off the site. At a charge of 0, with two unpaired electrons and 92% of the atoms' spin on one Cr, it has 6 O at 1.78 to 2.12 Å, where Hf had 7 O at 2.04 to 2.30 Å (of which 1 O is now 2.88 Å away), and lies 0.3 Å off the site. At a charge of −1, with three unpaired electrons and 94% of the atoms' spin on one Cr, it has 6 O at 1.94 to 2.19 Å, where Hf had 7 O at 2.04 to 2.30 Å (of which 1 O is now 2.85 Å away), and lies 0.3 Å off the site. At a charge of −2, with four unpaired electrons and 92% of the atoms' spin on one Cr, it has 6 O at 2.05 to 2.48 Å, where Hf had 7 O at 2.04 to 2.30 Å (of which 1 O is now 2.68 Å away). At a charge of −3, with five unpaired electrons and 74% of the atoms' spin on one Cr, it has 6 O at 2.05 to 2.46 Å, where Hf had 7 O at 2.04 to 2.30 Å (of which 1 O is now 2.68 Å away).", "The defect's own relaxation in DD-RSH-CAM gained 0.34 eV at +2, 0.60 eV at +1, 0.05 eV at 0, 0.02 eV at −1, 0.03 eV at −2, 0.29 eV at −3 and 0.41 eV at −4.", "At a charge of −2 the defect can capture a hole from the valence-band top, which frees 4.74 eV. The atoms then move, by 2.6 amu^½ Å in mass-weighted distance, and give 1.57 eV to phonons, so the emission peaks at 3.17 eV. Of that relaxation, 0.33 eV is the correction for the cell's size, mostly for the ions' polarisation beyond it. The motion and its forces are only those within the cell. By the forces that set off that motion, the phonons' mean energy is 60 meV, and so the Huang–Rhys factor is 26. That makes the band 0.72 eV wide at half its height in the cold, and 0.80 eV at 300 K. The two states' parabolas cross 1.6 eV up, which is the classical barrier to capture without light. Any error in DD-RSH-CAM's gap passes into these energies. Stiff modes rule the phonons' mean energy, so the Huang–Rhys factor is a lower bound. This isn't the light of a transition within Cr's own d or f shells, which wasn't calculated. This hybrid's light, as it's calculated here, wasn't checked against measurement.", "At a charge of 0 and −4 at least one starting structure didn't settle, or moved atoms too far out for this cell, and is left out. Where Cr has a partly filled d or f shell, its levels are less sure, since its starting structures and spins come from semilocal functionals, and a hybrid too can misplace such a shell.", "The charge 0 is stable by only 0.03 eV, which is within this method's error, so it may not be stable at all. In the study in r²SCAN, the last electron at a charge of −3 is bound hardly more deeply, if at all, than one that traps itself in the perfect crystal, which gains 0.38 eV with its self-interaction avoided. So it may belong or pass to the host, and that charge may not be stable.", "The search can miss holes that are trapped on separate anions, and the hybrid was given a further start for them only where its notes say so, on one choice of atoms. So a state with several holes may lie lower than any here, by some tenths of an eV or more, which would move or add levels on the valence band's side."]}, "run_times": ["HSE06 single point, with a search for lower states, in our DFT code, 2 runs (96 atoms): 647 to 774 s each on 8 vCPUs (AMD EPYC).", "HSE06 relaxation, with a search for lower states, in our DFT code, 10 runs (96 atoms): 505 to 10,017 s each on 8 vCPUs (AMD EPYC, Intel Xeon).", "HSE06 band edges of the host in our DFT code (12 atoms): 17 s on 16 vCPUs (AMD EPYC).", "HSE06 relaxation of the host's own cell in our DFT code (12 atoms): 60 s on 8 vCPUs (Intel Xeon).", "HSE06 band edges of the host in our DFT code (12 atoms): 54 s on 8 vCPUs (Intel Xeon).", "DD-RSH-CAM single point, with a search for lower states, in our DFT code, 2 runs (96 atoms): 1,252 to 2,139 s each on 8 vCPUs (AMD EPYC).", "DD-RSH-CAM relaxation, with a search for lower states, in our DFT code, 9 runs (96 atoms): 1,147 to 21,175 s each on 8 vCPUs (AMD EPYC, Intel Xeon).", "DD-RSH-CAM band edges of the host in our DFT code (12 atoms): 31 s on 16 vCPUs (AMD EPYC).", "DD-RSH-CAM relaxation of the host's own cell in our DFT code (12 atoms): 119 s on 8 vCPUs (AMD EPYC).", "DD-RSH-CAM band edges of the host in our DFT code (12 atoms): 67 s on 8 vCPUs (AMD EPYC).", "HSE06 single point of a reference in our DFT code, 2 runs (2 atoms): 29 to 61 s each on 8 vCPUs (AMD EPYC).", "r²SCAN single point, with a search for lower states, in our DFT code, 6 runs (96 atoms): 56 to 286 s each on 8 vCPUs (AMD EPYC, Intel Xeon).", "r²SCAN single point of a reference in our DFT code, 2 runs (2 atoms): 7 to 8 s each on 8 vCPUs (AMD EPYC).", "G₀W₀ of the host in our DFT code (12 atoms): 27 s on 16 vCPUs (AMD EPYC).", "G₀W₀ of a doped supercell in our DFT code (96 atoms): 99 s on 16 vCPUs (Intel Xeon)."]}